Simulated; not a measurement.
{"formula": "Y8GeSb5", "space_group": "I-4", "property": "electric field gradients and quadrupole couplings", "method": {"name": "r²SCAN+rVV10", "program": "dft", "known_error": "These runs use the DFT code's usual PAW data, as the ground state did."}, "notes": ["The gradients are for atoms at rest. Vzz is the tensor's principal value of largest size. A coupling is the size of eQVzz/h, for the isotope's tabulated quadrupole moment Q (Stone, IAEA, INDC(NDS)-0833, 2021). A site's number counts its element's sites in the structure's order.", "Spin–orbit coupling is left out, which can move the gradients at and beside Sb. In our tests it moved some heavy elements' by next to nothing, and Bi's in Bi₂Se₃ by over half.", "The gradients are those of the magnetic state, whose order, uneven filling of the orbitals or slight distortion can give a site a gradient or an asymmetry that the structure's symmetry forbids. Where it makes a site's atoms differ, the largest is given. An NQR line leaves out the hyperfine field of that order, which would split it."], "caution": "Some of these results are doubtful; see the notes after them.", "structure": {"cell": {"a": 9.087, "c": 9.22}, "sites": [["Y", "8g", 0.071, 0.1769, 0.2988], ["Y", "8g", 0.0717, 0.3081, 0.9489], ["Ge", "2a", 0, 0, 0], ["Sb", "2c", 0, 0.5, 0.25], ["Sb", "8g", 0.1203, 0.2518, 0.6229]], "relaxed_in": "r²SCAN+rVV10", "starting_structure": "a calculated one from the Alexandria database"}, "values": {"sites": {"Y1": {"Vzz_1e21_V_per_m2": 0.95, "asymmetry": 0.32}, "Y2": {"Vzz_1e21_V_per_m2": 1.74, "asymmetry": 0.81}, "Ge": {"Vzz_1e21_V_per_m2": 6.08, "asymmetry": 0.0, "isotope": "73Ge", "quadrupole_coupling_size_MHz": 28.8, "highest_NQR_line_MHz": 4.8}, "Sb1": {"Vzz_1e21_V_per_m2": 9.95, "asymmetry": 0.0, "Vzz_axis": "along c", "isotope": "121Sb", "quadrupole_coupling_size_MHz": 131, "highest_NQR_line_MHz": 39.2}, "Sb2": {"Vzz_1e21_V_per_m2": 8.23, "asymmetry": 0.34, "Vzz_axis": "at right angles to c", "isotope": "121Sb", "quadrupole_coupling_size_MHz": 108, "highest_NQR_line_MHz": 31.7}}}, "ground_state": {"method": "r²SCAN+rVV10", "program": "dft", "energy_above_hull_meV_per_atom": 42, "magnetic_order": "ferromagnetic"}, "notes_on_the_results": {"notes": ["By Löwdin's projections in the DFT code, Sb1's p orbital along the axis of Vzz holds 1.28 electrons, and the two across it 1.32 each on average; Sb2's p orbital along the axis of Vzz holds 1.28 electrons, and the two across it 1.32 each on average. These counts move charge from anions to cations, so they compare only between sites with like neighbours, and to about 0.03 electron. In our tests an imbalance of under 0.2 electron followed the gradient poorly.", "At Y1, Y2 and Ge, a coarser mesh of k-points may change the gradient by up to a quarter, or by 0.04 × 10²¹ V/m² where it is small.", "Where the asymmetry is near 1, Vzz's sign and axis say little.", "The remaining notes are on the crystal's structure and ground state.", "DFT often gives a metal weak moments that the real one lacks, so this one's may not be real."]}, "run_times": {"this_property": ["r²SCAN+rVV10 single point with electric field gradients (14 atoms, 500 k-points, spin-polarised): 5.8 min on 16 vCPUs (Intel Xeon).", "r²SCAN+rVV10 single point with electric field gradients on a coarser k-mesh as a check (14 atoms, 256 k-points, spin-polarised): 2.5 min on 16 vCPUs (Intel Xeon).", "r²SCAN+rVV10 single point (14 atoms, 256 k-points, spin-polarised): 91 s on 16 vCPUs (AMD EPYC).", "Together these used 2.6 vCPU-hours."]}}